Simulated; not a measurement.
{"formula": "WCrIr6", "space_group": "P-6m2", "property": "electric field gradients and quadrupole couplings", "method": {"name": "r²SCAN", "program": "dft", "known_error": "These runs use the DFT code's usual PAW data, as the ground state did."}, "notes": ["The gradients are for atoms at rest. Vzz is the tensor's principal value of largest size. A coupling is the size of eQVzz/h, for the isotope's tabulated quadrupole moment Q (Stone, IAEA, INDC(NDS)-0833, 2021). A site's number counts its element's sites in the structure's order.", "Spin–orbit coupling is left out, which can move the gradients at and beside W and Ir. In our tests it moved some heavy elements' by next to nothing, and Bi's in Bi₂Se₃ by over half.", "We haven't compared a gradient at W with measurement, so the known error doesn't cover it.", "The gradients are those of the magnetic state, whose order, uneven filling of the orbitals or slight distortion can give a site a gradient or an asymmetry that the structure's symmetry forbids. Where it makes a site's atoms differ, the largest is given. An NQR line leaves out the hyperfine field of that order, which would split it.", "The remaining notes are on the crystal's structure and ground state.", "r²SCAN puts the magnetic metals Cr, Fe and Co too low in energy beside many of their compounds, so one that has been made can seem unstable, most of all where that element is among its competing phases.", "r²SCAN can give a metal moments that are too large, or that the real one lacks, and can choose the wrong order."], "caution": "Some of these results are doubtful; see the notes after them.", "values": {"sites": {"W": {"Vzz_1e21_V_per_m2": -6.36, "asymmetry": 0.0}, "Cr": {"Vzz_1e21_V_per_m2": -0.38, "asymmetry": 0.0, "isotope": "53Cr", "quadrupole_coupling_size_MHz": 1.39, "highest_NQR_line_MHz": 0.696}, "Ir1": {"Vzz_1e21_V_per_m2": -2.39, "asymmetry": 0.18, "Vzz_axis": "along c", "isotope": "191Ir", "quadrupole_coupling_size_MHz": 47.1, "highest_NQR_line_MHz": 23.7}, "Ir2": {"Vzz_1e21_V_per_m2": -8.9, "asymmetry": 0.34, "Vzz_axis": "along c", "isotope": "191Ir", "quadrupole_coupling_size_MHz": 176, "highest_NQR_line_MHz": 89.5}}}, "structure": {"cell": {"a": 5.468, "c": 4.367}, "sites": [["W", "1a", 0, 0, 0], ["Cr", "1d", "1/3", "2/3", 0.5], ["Ir", "3j", 0.499, 0.501, 0], ["Ir", "3k", 0.8322, 0.1678, 0.5]], "relaxed_in": "r²SCAN", "starting_structure": "a calculated one from the Open Quantum Materials Database"}, "ground_state": {"method": "r²SCAN", "program": "dft", "energy_above_hull_meV_per_atom": 18, "magnetic_order": "ferromagnetic"}, "notes_on_the_results": {"notes": ["By Löwdin's projections in the DFT code, Ir1's d orbitals hold 7.87 electrons, and dxy + dx²−y² − (dxz + dyz)/2 − dz² is −0.01, with z along the axis of Vzz; Ir2's d orbitals hold 7.87 electrons, and dxy + dx²−y² − (dxz + dyz)/2 − dz² is +0.05, with z along the axis of Vzz. These counts move charge from anions to cations, so they compare only between sites with like neighbours, and to about 0.03 electron. A positive imbalance makes Vzz more positive, but uneven p orbitals, which aren't counted, often outweigh it.", "The gradient at Ir1 and Ir2 is less sure than the known error says.", "At W and Cr, a coarser mesh of k-points may change the gradient by up to a quarter, or by 0.04 × 10²¹ V/m² where it is small."]}, "run_times": {"this_property": ["r²SCAN single point with electric field gradients (8 atoms, 4,275 k-points, spin-polarised): 46 s on 16 vCPUs (Intel Xeon).", "r²SCAN single point with electric field gradients on a coarser k-mesh as a check (8 atoms, 2,160 k-points, spin-polarised): 3.3 min on 4 vCPUs (Intel Xeon).", "r²SCAN single point (8 atoms, 972 k-points, spin-polarised): 2.1 min on 4 vCPUs (AMD EPYC).", "Together these used 34 vCPU-minutes."]}}